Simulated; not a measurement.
{"formula": "NaScGe2O6", "space_group": "C2/c", "property": "Bader charges", "method": {"name": "r²SCAN, with Bader's analysis of the density", "program": "our DFT code", "known_error": "In our tests on over 100 crystals, our DFT code's and VASP's mean charges of an element differed by 0.01 e in the median, and by about 0.3 e at most, in perchlorates, where our DFT code's match a calculation with all the electrons."}, "notes": ["A Bader charge is not an oxidation state: in a salt it's usually smaller, and in an alloy it also counts how the atoms share the space.", "Our own script averages the atoms' charges, and gives any maximum of the density on a bond between two like atoms of a non-metal or metalloid to those atoms.", "The remaining notes are on the crystal's structure and ground state.", "The gap in r²SCAN is typically 20 to 30% too narrow, by our tests."], "structure": {"cell": {"a": 10.213, "b": 9.132, "c": 5.583, "beta": 107.47}, "sites": [["Na", "4e", 0, 0.1977, 0.25], ["Sc", "4e", 0, 0.599, 0.25], ["Ge", "8f", 0.2107, 0.0917, 0.7586], ["O", "8f", 0.1104, 0.4185, 0.1379], ["O", "8f", 0.1397, 0.0088, 0.9773], ["O", "8f", 0.1408, 0.2635, 0.6882]], "relaxed_in": "r²SCAN", "starting_structure": "a measured one from the Crystallography Open Database"}, "values": {"mean_charges_e": {"Na": 0.9, "Sc": 2.15, "Ge": 2.5, "O": -1.34}, "mean_basin_volumes_Å3": {"Na": 8.6, "Sc": 8.4, "Ge": 7.6, "O": 15.3}}, "ground_state": {"method": "r²SCAN", "program": "our DFT code", "energy_above_hull_meV_per_atom": 0, "magnetic_order": "none"}, "run_times": {"this_property": ["Our DFT code, r²SCAN single point with Bader charges (20 atoms, 168 k-points): 12 s on 16 vCPUs (AMD EPYC)."]}}